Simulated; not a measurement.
{"formula": "LaPd3Si", "space_group": "Imma", "property": "orbital make-up of the electronic states", "method": {"name": "r²SCAN, with Löwdin's projections of the states", "program": "our DFT code", "known_error": "In our tests on 61 crystals, our DFT code and VASP agreed within 0.05 eV on a centre and 1 point on a share nine times in ten, but another choice of orbitals often changes a share by 10 to 60% of itself, and typically moves a centre by 0.1 eV, or by 0.3 for an early metal's d and 0.7 for a metal's p."}, "notes": ["Our DFT code projects the states on free atoms' orbitals, made orthogonal by Löwdin's method, and our own script averages over energy, so counts and shares are approximate.", "A shell's centre is the mean energy of the middle 80% of its filled states, over all its element's atoms, and its marks are the means around their 10% and 90% points. Its count includes its share of the bonds, so a formally empty shell has one too.", "Energies are from the Fermi level, and states are counted down to −12 eV, or −17 for La 5d and Si 3p. A shell may have gaps between its marks, so its centre is a mean and needn't be a level. Weight in a distant band can pull a mark far out, and the centre too.", "Densities of states are of both spins, and are converged to about 5%, except beside narrow peaks and in dips. Those at the Fermi level are averaged over about 0.1 eV, so beside a steep edge they take in its tail.", "The rest of the states lies in shells that aren't named, such as most elements' outer s, or in no orbital, as between the atoms. Most metals' empty p shells aren't projected on, so their neighbours' counts and shares take in part of that weight.", "The d shell of La is wide enough to take in part of the neighbours' states, so its weight in the filled states and at the Fermi level can be too high.", "The f shell of La is empty in the free atom, so its count is mixed in from other states, and its weight in the filled states and at the Fermi level depends much on the projection."], "caution": "The crystal's structure or ground state is in some doubt; see the notes after the results.", "values": {"filled_shells": {"La 5d": {"electrons_per_atom": 1.8, "centre_eV": -2.95, "lower_mark_eV": -5.6, "upper_mark_eV": -0.5}, "La 4f": {"electrons_per_atom": 0.2, "centre_eV": -2.41, "lower_mark_eV": -4.6, "upper_mark_eV": -0.4}, "Pd 4d": {"electrons_per_atom": 9.3, "centre_eV": -3.51, "lower_mark_eV": -5.1, "upper_mark_eV": -2.1}, "Si 3p": {"electrons_per_atom": 3.0, "centre_eV": -3.43, "lower_mark_eV": -6.0, "upper_mark_eV": -0.5}}, "states_at_the_fermi_level_per_eV_per_atom": 0.5, "mean_states_per_eV_per_atom_in_ranges_from_the_fermi_level": {"−1.5 to 0 eV": 0.37, "−0.3 to 0 eV": 0.43, "0 to 0.3 eV": 0.58, "0 to 1.5 eV": 0.6}, "shares_at_the_fermi_level_percent": {"Pd 4d": 28, "Si 3p": 25, "La 5d": 23, "La 4f": 2, "the rest": 21}, "states_at_the_fermi_level_per_eV_per_atom_of_its_element": {"La 5d": 0.58, "La 4f": 0.054, "Pd 4d": 0.23, "Si 3p": 0.64}}, "structure": {"cell": {"a": 5.549, "b": 8.866, "c": 7.973}, "sites": [["La", "4e", 0, 0.25, 0.4655], ["Pd", "4e", 0, 0.25, 0.8755], ["Pd", "8g", 0.25, 0.5052, 0.25], ["Si", "4a", 0, 0, 0]], "relaxed_in": "r²SCAN", "starting_structure": "a calculated one from the Alexandria database"}, "ground_state": {"method": "r²SCAN", "program": "our DFT code", "energy_above_hull_meV_per_atom": 83, "magnetic_order": "none"}, "notes_on_the_results": {"notes": ["Within 1.5 eV of the Fermi level the density of states, per eV and atom and averaged over about 0.1 eV, is highest (0.76) at +1.00 eV. Within 1.5 eV of the Fermi level it is lowest (0.28) at −0.90 eV.", "The remaining notes are on the crystal's structure and ground state.", "The crystal lies 83 meV per atom above another structure of this formula, one built by analogy with a form of LaPt₃Si, in space group P4mm."]}, "run_times": {"this_property": ["Our DFT code, r²SCAN single point with density of states (10 atoms, 8×8×8 k-mesh, 14×14×14 k-mesh for the density of states): 52 s on 16 vCPUs (Intel Xeon)."]}}